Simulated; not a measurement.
{"formula": "Pr2Te4O11", "space_group": "C2/c", "property": "the gap and the moments in HISS, a hybrid with two range separations", "method": {"name": "a middle-range hybrid, starting from the crystal as relaxed in r²SCAN", "program": "dft", "run_in": "HISS", "in_general": "HISS has exact exchange only at middle range (Lucero et al., 2012). Spin–orbit coupling and zero-point motion are left out. Allowing for those, in our tests it usually beat HSE06 in main-group semiconductors above 1.5 eV (tetrahedral ones mostly within 0.3), copper and silver halides, and wide-gap ionic crystals, though there it stays too narrow. Narrower gaps were too wide, and transition-metal oxides' by up to 3 eV. The DFT code gives the levels and the moments, and our own scripts find the band edges among them.", "caveats": ["The 4f electrons of Pr are held in the core, so these bands lack their levels, some of which may really lie inside a gap.", "The authors of HISS fitted its three parameters partly to the band gaps of a small set of solids, and this crystal may have been among them.", "Our PAW files hold the 4f electrons of Pr in the core, as those of a trivalent ion, so its 4f moments and levels are left out unless a method treats that shell by name."]}, "notes": ["The DFT code calculated the crystal as relaxed in r²SCAN, with no atom moved, in HISS, which has exact exchange only at middle range, on PBE: at most 36%, where two electrons are 0.8 Å apart, and none where they meet or are far apart.", "The 4f electrons of Pr are held in the core, so these bands lack their levels, some of which may really lie inside a gap."], "values": {"band_gap_by_HISS_in_eV": 5.25, "excess_of_the_least_direct_gap_over_the_band_gap_by_HISS_in_eV": 0.17}, "structure": {"cell": {"a": 12.756, "b": 5.283, "c": 16.475, "beta": 105.44}, "sites": [["Pr", "8f", 0.1178, 0.2449, 0.0375], ["Te", "8f", 0.1184, 0.2261, 0.7011], ["Te", "8f", 0.1319, 0.2205, 0.3727], ["O", "4e", 0, 0.6522, 0.25], ["O", "8f", 0.0255, 0.0953, 0.6008], ["O", "8f", 0.0734, 0.3765, 0.4531], ["O", "8f", 0.1456, 0.45, 0.1716], ["O", "8f", 0.2073, 0.0389, 0.9421], ["O", "8f", 0.2515, 0.4312, 0.3727]], "relaxed_in": "r²SCAN", "starting_structure": "a measured one from the Crystallography Open Database"}, "notes_on_the_results": {"notes": ["Band gap (HISS): 5.25 eV, indirect, from Γ to a point near k = (0, 0.4, 0). The least direct gap is 5.42 eV, at a point near k = (1, 0.34, 0). r²SCAN's own gap is 3.84 eV, from Γ to a point near k = (0, 0.57, 0), and its least direct gap is 4.04 eV. Here k is in the reciprocal axes of the conventional cell."]}, "run_times": {"this_calculation": ["HISS single point with band energies (34 atoms, 15 k-points, bands at 10 k-points): 7.9 min on 16 vCPUs (AMD EPYC)."]}}